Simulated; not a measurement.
{"material": "amorphous SiO₂/largely crystalline HfO₂ with an oxide layer of 50% Mg and 50% Nb", "family": "dipole layers between amorphous silica and largely crystalline hafnia", "design": {"dopant": "Nb", "codopant": "Mg", "share": 50}, "added_cations_1e14_per_cm2": {"Mg": 3.63, "Nb": 3.63}, "method": "Learned potentials made this structure. NEP89 quenched the two films, and PET-MAD relaxed them, and then, with every mass set to 25 u, melted the middle of the stack at 5000 K, held it at 3200 K for 4.5 ps, cooled it to 1400 K in 9 ps and then to 100 K, and relaxed it. r²SCAN at 500 eV (PAW, Γ point, dipole correction) then relaxed it for up to 12 steps, towards 0.12 eV/Å. Atoms tagged 0 stayed where the potentials put them, and those tagged 2 moved as one body. The undoped stacks' and crystalline oxides' values were calculated beforehand in the DFT code, with the same PAW files. A threshold shift is the vacuum step of a blank, which is the same stack with a layer of HfO₂, less this stack's.", "check_against_measurements": "This method missed its check: for six elements, differences between mean shifts were 0.32 V off, where 0.25 was allowed and predicting no change gives 0.44. That supports a large change's direction, and not its size. The other quantities are unchecked. No measured shift was compared for Nb.", "limits": "There is no silicon channel, gate metal or fixed charge, and the layer was put at the interface by hand. The potentials have no explicit long-range electrostatics. PET-MAD's energies favour large dipoles more than r²SCAN's do, so it probably exaggerates differences between layers. The slab's free faces can set its gap. The melt's height is fixed by an assumed volume for each oxide, which the added thickness mostly repeats.", "note": "This is one small glass. Its step scatters from glass to glass by 0.6 to 1.2 V, depending on the layer, so only the mean of many is a prediction. A state's shares are as the DFT code divides it among the atoms, and another division would give other shares.", "zero_of_the_shifts": "The blank only adds HfO₂ to HfO₂, which should shift nothing, yet its vacuum step lies 0.26 ± 0.05 V from that of the stack with no layer, for an unknown cause. So the zero of these shifts is unsure by about that much, and those from the blank were mostly more negative than the measured ones. This layer's mean shift is negative from the blank and positive from the stack with no layer, so the calculation doesn't show which way it moves a threshold.", "threshold_shift_of_all_cells_V": {"mean": -0.062, "standard_error": 0.082, "cells": 128, "mean_from_the_stack_with_no_layer": 0.203}, "r2SCAN": {"vacuum_step_hafnia_less_silica_eV": -1.289, "slab_gap_eV": 3.198, "highest_filled_state_shares": {"Si": 0.01, "O": 0.95, "Hf": 0.03, "Mg": 0.01, "Nb": 0.0}, "lowest_empty_state_shares": {"Si": 0.01, "O": 0.29, "Hf": 0.01, "Mg": 0.0, "Nb": 0.69}, "threshold_shift_V": -0.129, "largest_force_left_eV_per_angstrom": 0.102, "dopants": {"Mg": {"effective_coordination_number": 4.49, "oxygen_bond_angstrom": 2.024, "share_of_its_oxygens_on_Si": 0.35, "share_of_its_oxygens_on_Hf": 0.71}, "Nb": {"effective_coordination_number": 4.47, "oxygen_bond_angstrom": 1.902, "share_of_its_oxygens_on_Si": 0.47, "share_of_its_oxygens_on_Hf": 0.2}}, "Si_O_Si_bridges": 39, "oxygens_on_one_Si": 18, "O_O_bonds": 0}, "structure_from_the_learned_potentials": {"cell_angstrom": [10.5, 10.5, 29.0], "elements": "Si O O Si Si Si Si O O Si Si O Si O O O O O O Si O O Si O O O O Si O Si O Si O O O O O O Si O O O Si O Si O Si Si O Si O Si Si O O Si O O O O O O O Si O Si O O O O O O O O O Hf Hf Hf O O O Hf O Hf O Hf O Hf Hf Hf O O O Hf O O Hf Hf O O Hf Hf O O O Hf O O Hf O O Hf O O O O O Hf Hf O O Hf O O Hf O O Hf Hf O O O O O O O O O O O Hf O O O O O O O O O Mg Mg Nb O O Nb O O O O O Mg Mg Nb Nb O", "tags": "0001100000110101011101100110010111110111010011111000110111100100101010101212122222122221221121121121212111221112112121221122122221112112112111221111111111111111111111", "positions_angstrom": [[0.76, 0.581, 5.96], [4.452, 4.374, 8.126], [8.65, 3.185, 6.849], [4.527, 6.521, 16.392], [6.076, 6.637, 10.584], [4.683, 7.5, 6.66], [5.706, 1.906, 6.053], [0.191, 9.733, 6.667], [2.17, 0.05, 5.308], [8.631, 1.666, 6.26], [6.966, 0.012, 13.402], [5.771, 1.045, 13.884], [9.533, 9.768, 7.81], [1.943, 5.358, 13.082], [4.379, 6.017, 6.047], [8.854, 8.428, 12.924], [1.183, 1.844, 6.886], [1.553, 0.438, 10.679], [3.759, 6.483, 14.925], [6.515, 4.012, 11.706], [5.341, 3.475, 5.788], [6.069, 0.309, 9.603], [3.178, 4.405, 9.252], [3.704, 10.429, 7.563], [3.813, 7.754, 8.016], [1.283, 5.01, 15.872], [7.432, 0.432, 11.902], [9.352, 4.511, 7.453], [2.787, 3.875, 6.15], [8.687, 3.354, 16.747], [4.206, 8.718, 5.669], [7.405, 7.786, 13.238], [10.31, 9.717, 9.239], [6.877, 7.022, 11.919], [8.111, 4.249, 11.329], [6.078, 2.534, 11.117], [7.197, 1.58, 5.51], [8.064, 0.036, 14.542], [9.154, 3.482, 10.375], [5.712, 5.069, 10.735], [8.646, 0.603, 7.503], [0.1, 3.478, 11.216], [1.56, 3.396, 7.097], [2.054, 3.38, 8.642], [3.324, 7.407, 9.489], [0.495, 8.782, 11.669], [10.406, 8.757, 13.161], [3.014, 0.935, 11.108], [2.218, 8.525, 9.83], [7.62, 7.162, 7.808], [9.89, 1.242, 5.267], [4.726, 0.668, 8.593], [6.993, 1.296, 10.589], [3.084, 3.983, 10.823], [8.622, 8.436, 7.805], [0.988, 9.464, 10.317], [7.054, 6.885, 9.304], [3.753, 1.31, 9.728], [6.279, 4.18, 13.253], [9.582, 4.357, 9.049], [0.354, 4.46, 6.818], [0.204, 10.088, 14.015], [4.675, 0.869, 5.333], [4.265, 4.461, 6.502], [8.406, 2.029, 10.04], [3.661, 10.243, 5.938], [2.651, 5.942, 9.357], [8.454, 5.859, 7.224], [1.921, 7.893, 16.325], [5.608, 1.663, 7.67], [7.573, 6.874, 14.545], [6.298, 7.531, 6.921], [4.836, 4.757, 20.083], [6.546, 1.531, 23.731], [7.614, 8.578, 19.945], [5.108, 1.53, 22.205], [6.048, 1.459, 18.496], [10.364, 5.025, 22.201], [6.22, 10.279, 21.918], [8.991, 5.024, 23.669], [3.695, 6.785, 21.725], [10.358, 1.529, 22.202], [7.714, 7.236, 17.823], [5.106, 8.531, 22.21], [3.693, 10.283, 21.722], [7.694, 10.278, 23.303], [8.953, 3.27, 21.717], [3.564, 6.641, 19.562], [7.696, 6.778, 23.303], [7.697, 3.275, 23.301], [3.544, 5.945, 17.561], [2.022, 3.185, 17.784], [3.735, 8.535, 23.683], [8.741, 3.357, 19.69], [10.054, 4.971, 20.088], [8.946, 6.78, 21.718], [3.393, 10.176, 19.593], [8.675, 10.313, 19.595], [1.294, 8.53, 23.73], [2.32, 5.031, 19.703], [2.444, 6.78, 23.307], [6.19, 8.557, 18.418], [6.229, 3.278, 21.91], [9.786, 8.689, 16.306], [8.837, 2.033, 15.922], [3.386, 3.299, 19.571], [0.98, 3.277, 21.91], [6.552, 5.026, 23.73], [0.902, 1.503, 18.347], [3.375, 10.218, 14.9], [2.02, 10.282, 17.917], [2.445, 3.278, 23.304], [7.603, 5.056, 19.571], [10.133, 8.632, 19.849], [0.973, 6.78, 21.917], [4.823, 8.727, 20.072], [0.971, 10.281, 21.916], [8.824, 6.833, 19.511], [2.441, 10.281, 23.307], [8.987, 8.53, 23.673], [5.764, 5.454, 16.354], [0.596, 8.602, 17.923], [3.736, 1.53, 23.679], [3.702, 3.276, 21.721], [5.998, 4.861, 18.34], [6.221, 6.781, 21.919], [1.3, 5.027, 23.73], [10.358, 8.53, 22.203], [5.113, 5.027, 22.206], [2.396, 8.25, 19.223], [6.346, 9.017, 13.411], [10.345, 6.673, 18.063], [8.943, 10.28, 21.716], [4.947, 8.068, 16.694], [4.84, 1.433, 20.086], [6.547, 8.529, 23.733], [9.967, 0.027, 17.957], [4.695, 10.367, 18.014], [1.294, 1.533, 23.731], [1.05, 3.079, 13.944], [9.654, 0.13, 15.636], [4.851, 3.13, 18.117], [3.74, 5.029, 23.675], [8.987, 1.524, 23.676], [2.326, 1.508, 19.794], [4.646, 7.427, 10.438], [0.881, 1.478, 16.17], [8.523, 4.771, 16.022], [7.55, 1.608, 19.866], [7.263, 10.338, 18.052], [6.94, 5.051, 14.773], [3.436, 9.388, 16.621], [1.866, 6.559, 14.973], [3.845, 10.456, 12.105], [10.119, 1.609, 20.011], [3.932, 0.962, 13.786], [9.905, 3.377, 17.922], [7.381, 3.164, 17.812], [0.594, 7.469, 13.934], [2.795, 2.06, 12.335], [5.5, 6.721, 18.909], [0.825, 4.944, 18.386], [8.749, 6.93, 16.198], [1.786, 3.029, 15.639], [1.702, 3.814, 12.177], [3.441, 2.499, 15.02]]}, "structure_after_r2SCAN": {"cell_angstrom": [10.5, 10.5, 29.0], "elements": "Si O O Si Si Si Si O O Si Si O Si O O O O O O Si O O Si O O O O Si O Si O Si O O O O O O Si O O O Si O Si O Si Si O Si O Si Si O O Si O O O O O O O Si O Si O O O O O O O O O Hf Hf Hf O O O Hf O Hf O Hf O Hf Hf Hf O O O Hf O O Hf Hf O O Hf Hf O O O Hf O O Hf O O Hf O O O O O Hf Hf O O Hf O O Hf O O Hf Hf O O O O O O O O O O O Hf O O O O O O O O O Mg Mg Nb O O Nb O O O O O Mg Mg Nb Nb O", "tags": "0001100000110101011101100110010111110111010011111000110111100100101010101212122222122221221121121121212111221112112121221122122221112112112111221111111111111111111111", "positions_angstrom": [[0.76, 0.581, 5.96], [4.452, 4.374, 8.126], [8.65, 3.185, 6.849], [4.344, 6.294, 16.154], [6.012, 6.536, 10.501], [4.683, 7.5, 6.66], [5.706, 1.906, 6.053], [0.191, 9.733, 6.667], [2.17, 0.05, 5.308], [8.631, 1.666, 6.26], [6.855, -0.125, 13.315], [5.722, 0.934, 13.872], [9.533, 9.768, 7.81], [1.761, 5.245, 12.97], [4.379, 6.017, 6.047], [8.716, 8.303, 12.701], [1.183, 1.844, 6.886], [1.526, 0.358, 10.7], [3.568, 6.269, 14.702], [6.423, 3.92, 11.562], [5.341, 3.475, 5.788], [6.044, 0.219, 9.563], [3.181, 4.397, 9.247], [3.704, 10.429, 7.563], [3.813, 7.754, 8.016], [1.091, 4.814, 15.728], [7.398, 0.396, 11.873], [9.352, 4.511, 7.453], [2.787, 3.875, 6.15], [8.532, 3.141, 16.484], [4.206, 8.718, 5.669], [7.285, 7.675, 13.11], [10.288, 9.717, 9.238], [6.778, 6.79, 11.874], [8.035, 4.161, 11.255], [6.016, 2.444, 10.972], [7.197, 1.58, 5.51], [7.887, -0.297, 14.509], [9.102, 3.414, 10.314], [5.657, 4.958, 10.538], [8.646, 0.603, 7.503], [0.042, 3.336, 11.134], [1.56, 3.396, 7.097], [2.054, 3.38, 8.642], [3.294, 7.375, 9.462], [0.46, 8.605, 11.577], [10.264, 8.572, 13.022], [2.997, 0.873, 11.054], [2.212, 8.513, 9.782], [7.62, 7.162, 7.808], [9.89, 1.242, 5.267], [4.726, 0.668, 8.593], [6.974, 1.217, 10.529], [3.078, 3.966, 10.814], [8.622, 8.436, 7.805], [0.963, 9.399, 10.293], [7.038, 6.867, 9.286], [3.722, 1.309, 9.693], [6.106, 4.058, 13.092], [9.582, 4.357, 9.049], [0.354, 4.46, 6.818], [0.065, 9.909, 13.86], [4.675, 0.869, 5.333], [4.265, 4.461, 6.502], [8.38, 1.954, 9.976], [3.661, 10.243, 5.938], [2.61, 5.922, 9.32], [8.454, 5.859, 7.224], [1.795, 7.69, 16.145], [5.608, 1.663, 7.67], [7.451, 6.788, 14.429], [6.298, 7.531, 6.921], [4.675, 4.52, 19.832], [6.373, 1.28, 23.48], [7.445, 8.326, 19.702], [4.935, 1.279, 21.954], [5.881, 1.214, 18.239], [10.191, 4.774, 21.95], [6.048, 10.028, 21.667], [8.818, 4.773, 23.418], [3.522, 6.534, 21.475], [10.185, 1.279, 21.951], [7.553, 6.99, 17.586], [4.933, 8.28, 21.96], [3.52, 10.032, 21.472], [7.521, 10.028, 23.052], [8.78, 3.019, 21.467], [3.407, 6.4, 19.324], [7.523, 6.527, 23.052], [7.524, 3.024, 23.05], [3.378, 5.69, 17.322], [1.847, 2.975, 17.605], [3.562, 8.284, 23.432], [8.577, 3.106, 19.437], [9.885, 4.717, 19.839], [8.774, 6.529, 21.468], [3.246, 9.944, 19.355], [8.494, 10.068, 19.355], [1.121, 8.279, 23.479], [2.154, 4.805, 19.483], [2.271, 6.529, 23.057], [6.031, 8.305, 18.161], [6.056, 3.027, 21.659], [9.67, 8.473, 16.122], [8.745, 1.867, 15.596], [3.221, 3.074, 19.341], [0.807, 3.027, 21.659], [6.379, 4.775, 23.48], [0.752, 1.27, 18.147], [3.245, 10.107, 14.738], [1.849, 10.046, 17.715], [2.272, 3.027, 23.053], [7.439, 4.8, 19.293], [9.961, 8.396, 19.616], [0.8, 6.529, 21.666], [4.668, 8.486, 19.818], [0.798, 10.03, 21.666], [8.649, 6.581, 19.266], [2.268, 10.03, 23.056], [8.814, 8.279, 23.422], [5.592, 5.245, 16.108], [0.45, 8.369, 17.724], [3.564, 1.279, 23.428], [3.529, 3.025, 21.471], [5.831, 4.618, 18.074], [6.048, 6.53, 21.668], [1.127, 4.776, 23.479], [10.185, 8.28, 21.952], [4.94, 4.776, 21.955], [2.241, 8.008, 19.009], [6.2, 8.898, 13.171], [10.176, 6.442, 17.831], [8.77, 10.03, 21.465], [4.769, 7.836, 16.461], [4.688, 1.177, 19.837], [6.374, 8.278, 23.482], [9.8, -0.178, 17.737], [4.524, 10.138, 17.758], [1.121, 1.282, 23.481], [0.928, 2.919, 13.79], [9.533, -0.068, 15.482], [4.68, 2.887, 17.878], [3.567, 4.778, 23.424], [8.814, 1.274, 23.425], [2.174, 1.274, 19.577], [4.601, 7.352, 10.424], [0.768, 1.26, 15.976], [8.371, 4.583, 15.81], [7.379, 1.372, 19.61], [7.1, 10.089, 17.814], [6.819, 4.947, 14.573], [3.266, 9.166, 16.401], [1.674, 6.349, 14.802], [3.869, 10.399, 12.008], [9.952, 1.375, 19.778], [3.879, 0.876, 13.705], [9.735, 3.134, 17.673], [7.216, 2.907, 17.52], [0.338, 7.256, 13.832], [2.774, 1.994, 12.265], [5.336, 6.472, 18.66], [0.652, 4.722, 18.166], [8.669, 6.719, 16.015], [1.634, 2.846, 15.494], [1.631, 3.688, 12.075], [3.326, 2.404, 14.911]]}, "run_times": ["melt and quench of 2 cells with the learned potential PET-MAD, 64 runs (166 atoms): 3,460 to 5,289 s each on 4 vCPUs (AMD EPYC).", "r²SCAN relaxation, 128 runs (166 atoms): 103 to 1,461 s each on 16 vCPUs (AMD EPYC, Intel Xeon).", "HSE06 single point, 4 runs (166 atoms): 423 to 511 s each on 16 vCPUs (AMD EPYC)."]}